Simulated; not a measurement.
{"formula": "Rb3NaPu2Se6", "space_group": "C2/m", "property": "effective masses", "method": {"name": "r²SCAN+rVV10 without spin–orbit coupling or phonons, as the bare bands' conductivity masses, averaged over each edge's carriers at 300 K", "program": "The DFT code and BoltzTraP2 26.3.1"}, "notes": ["A carrier's mass is the harmonic mean over directions.", "The distance to the next band is the least at one k-point, among the states within 0.1 eV of the edge.", "The masses are averaged over magnetic domains.", "The moments are held in their order, which a real crystal may have lost at 300 K. Another order, even of nearly the same energy, can halve or double a heavy mass.", "Values are capped at 50 mₑ. A heavier mass is only rough, and the interpolation's noise can make it far too light.", "In reality an actinide's 5f bands are much changed by spin–orbit coupling and by correlation, which are left out, so the figures for any edge that is made of them are only a rough guide.", "The remaining notes are on the crystal's structure and ground state.", "A partly filled 5f shell has several states in r²SCAN, and a calculation can end in one that is up to 0.1 eV per atom above the lowest, with another gap and another ranking of the magnetic orders.", "r²SCAN puts the filled 5f levels of plutonium too high and the empty ones too low, so the real gap may be much wider than r²SCAN's.", "With spin–orbit coupling a gap in r²SCAN+rVV10 is usually too narrow, so it needn't be nearer the real one than the gap without.", "r²SCAN+rVV10 can choose the wrong magnetic order, or give one to a crystal that really has none."], "caution": "Some of these results are doubtful; see the notes after them.", "structure": {"cell": {"a": 7.403, "b": 12.819, "c": 8.189, "beta": 107.4}, "sites": [["Rb", "2a", 0, 0, 0], ["Rb", "4g", 0, 0.3441, 0], ["Na", "2d", 0, 0.5, 0.5], ["Pu", "4h", 0, 0.1678, 0.5], ["Se", "4i", 0.2091, 0, 0.6924], ["Se", "8j", 0.2448, 0.3213, 0.6994]], "relaxed_in": "r²SCAN+rVV10", "starting_structure": "a calculated one from the Alexandria database"}, "values": {"electron_mass_mₑ": 20, "electron_masses_by_direction_mₑ": {"along b": 9.2, "along a": 26, "normal to the ab plane": "over 50"}, "electron_density_of_states_mass_mₑ": 13, "effective_density_of_conduction_states_at_300_K_per_cm3": 1.2e+21, "distance_to_the_next_conduction_band_of_its_spin_eV": 0.04, "hole_mass_mₑ": 7.0, "hole_masses_by_direction_mₑ": {"along b": 4.3, "at 2° from the normal to the ab plane": 8.1, "at 2° from a": 14}, "hole_density_of_states_mass_mₑ": 5.6, "effective_density_of_valence_states_at_300_K_per_cm3": 3.3e+20, "distance_to_the_next_valence_band_of_its_spin_eV": 0.08}, "ground_state": {"method": "r²SCAN+rVV10", "program": "dft", "energy_above_hull_meV_per_atom": 0, "magnetic_order": "antiferromagnetic"}, "notes_on_the_results": {"notes": ["Electrons: 9.16 mₑ along b, 25.9 along a and 460 normal to the ab plane, with a harmonic mean of 20.0. Their density-of-states mass, with all bands and valleys, is 12.9 mₑ. At the edge's own wavevector, the next band of its spin lies 0.07 eV higher. Among the states within 0.1 eV of the edge, that vertical distance falls to about 0.04 eV.", "HSE06 puts a band edge in another valley, so the masses may differ from these.", "The gap of these bands, 0.61 eV, is well under HSE06's, 1.49, so their edges may be other states than the real ones, or have other shapes.", "The magnetic cell is twice as large as the crystal's primitive cell. That folds the bands, so the next band can be the same one, brought from another wavevector.", "The remaining notes are on the crystal's structure and ground state.", "The ground state's moments on plutonium are the spins alone, without the orbital moments that spin–orbit coupling brings. The real moments on plutonium, and their order, may be quite different, or they may vanish.", "In its magnetic order, a distortion strains the crystal by up to 1.0% and shifts atoms by up to 0.01 Å, which is averaged out in the structure that is given.", "The ground state's band edges weren't searched for again with spin–orbit coupling, so its gap with that may be too wide."], "on_the_method": {"known_error": "We have no test on magnets or on bands as narrow as its electrons' and holes', whose masses depend strongly on the functional, and whose real carriers often hop as small polarons."}}, "run_times": {"this_property": ["r²SCAN+rVV10 single point with band energies, 5 runs (24 atoms, 64 k-points, spin-polarised): from 31 min to 44 min (both of those: bands at 320 k-points) on 16 vCPUs (Intel Xeon), summing to 3.1 h.", "BoltzTraP2, band interpolation and Boltzmann transport (24 atoms, 24 bands, 339 irreducible k-points): 10 s on 4 vCPUs (AMD EPYC).", "Together these used 49 vCPU-hours."]}}